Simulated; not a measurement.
{"formula": "Cu6Zn3As4S12", "space_group": "P1", "property": "electric field gradients and quadrupole couplings", "method": {"name": "r²SCAN", "program": "dft", "known_error": "In our tests on 74 crystals, 83 quadrupole couplings of various elements lay typically 10% from the measured ones, and within 25% four times in five, though small ones can be far off."}, "notes": ["The gradients are for atoms at rest. Vzz is the tensor's principal value of largest size. A coupling is the size of eQVzz/h, for the isotope's tabulated quadrupole moment Q (Stone, IAEA, INDC(NDS)-0833, 2021). A site's number counts its element's sites in the structure's order.", "The remaining notes are on the crystal's structure and ground state.", "r²SCAN puts Cu's and Ag's filled d levels too high, so such a compound's gap is typically 0.6 to 1.1 eV too narrow, and can close."], "caution": "Some of these results are doubtful; see the notes after them.", "values": {"sites": {"Cu1": {"Vzz_1e21_V_per_m2": 2.87, "asymmetry": 0.98, "isotope": "63Cu", "quadrupole_coupling_size_MHz": 15.3, "highest_NQR_line_MHz": 8.78}, "Cu2": {"Vzz_1e21_V_per_m2": -2.7, "asymmetry": 0.22, "Vzz_axis": "at 36° to its shortest bond (to S)", "isotope": "63Cu", "quadrupole_coupling_size_MHz": 14.4, "highest_NQR_line_MHz": 7.24}, "Cu3": {"Vzz_1e21_V_per_m2": -3.18, "asymmetry": 0.69, "Vzz_axis": "at 34° to its shortest bond (to S)", "isotope": "63Cu", "quadrupole_coupling_size_MHz": 16.9, "highest_NQR_line_MHz": 9.1}, "Cu4": {"Vzz_1e21_V_per_m2": 1.28, "asymmetry": 0.16, "Vzz_axis": "at 17° to its shortest bond (to S)", "isotope": "63Cu", "quadrupole_coupling_size_MHz": 6.81, "highest_NQR_line_MHz": 3.42}, "Cu5": {"Vzz_1e21_V_per_m2": -3.03, "asymmetry": 0.58, "Vzz_axis": "at 29° to its shortest bond (to S)", "isotope": "63Cu", "quadrupole_coupling_size_MHz": 16.1, "highest_NQR_line_MHz": 8.52}, "Cu6": {"Vzz_1e21_V_per_m2": 2.12, "asymmetry": 0.45, "Vzz_axis": "at 85° to its shortest bond (to S)", "isotope": "63Cu", "quadrupole_coupling_size_MHz": 11.3, "highest_NQR_line_MHz": 5.83}, "Zn1": {"Vzz_1e21_V_per_m2": 1.98, "asymmetry": 0.24, "isotope": "67Zn", "quadrupole_coupling_size_MHz": 5.84, "highest_NQR_line_MHz": 1.73}, "Zn2": {"Vzz_1e21_V_per_m2": 1.75, "asymmetry": 0.53, "isotope": "67Zn", "quadrupole_coupling_size_MHz": 5.16, "highest_NQR_line_MHz": 1.48}, "Zn3": {"Vzz_1e21_V_per_m2": -2.05, "asymmetry": 0.89, "isotope": "67Zn", "quadrupole_coupling_size_MHz": 6.05, "highest_NQR_line_MHz": 1.63}, "As1": {"Vzz_1e21_V_per_m2": -19.0, "asymmetry": 0.4, "isotope": "75As", "quadrupole_coupling_size_MHz": 143, "highest_NQR_line_MHz": 73.4}, "As2": {"Vzz_1e21_V_per_m2": -18.8, "asymmetry": 0.33, "isotope": "75As", "quadrupole_coupling_size_MHz": 141, "highest_NQR_line_MHz": 71.9}, "As3": {"Vzz_1e21_V_per_m2": -19.6, "asymmetry": 0.33, "isotope": "75As", "quadrupole_coupling_size_MHz": 147, "highest_NQR_line_MHz": 75.0}, "As4": {"Vzz_1e21_V_per_m2": -18.3, "asymmetry": 0.03, "isotope": "75As", "quadrupole_coupling_size_MHz": 138, "highest_NQR_line_MHz": 68.9}, "S1": {"Vzz_1e21_V_per_m2": 13.5, "asymmetry": 0.47, "isotope": "33S", "quadrupole_coupling_size_MHz": 22.7, "highest_NQR_line_MHz": 11.7}, "S2": {"Vzz_1e21_V_per_m2": 14.2, "asymmetry": 0.13, "isotope": "33S", "quadrupole_coupling_size_MHz": 23.9, "highest_NQR_line_MHz": 12.0}, "S3": {"Vzz_1e21_V_per_m2": 11.3, "asymmetry": 0.44, "isotope": "33S", "quadrupole_coupling_size_MHz": 18.9, "highest_NQR_line_MHz": 9.74}, "S4": {"Vzz_1e21_V_per_m2": 14.4, "asymmetry": 0.12, "isotope": "33S", "quadrupole_coupling_size_MHz": 24.1, "highest_NQR_line_MHz": 12.1}, "S5": {"Vzz_1e21_V_per_m2": 11.0, "asymmetry": 0.12, "isotope": "33S", "quadrupole_coupling_size_MHz": 18.5, "highest_NQR_line_MHz": 9.29}, "S6": {"Vzz_1e21_V_per_m2": 11.9, "asymmetry": 0.26, "isotope": "33S", "quadrupole_coupling_size_MHz": 20.0, "highest_NQR_line_MHz": 10.1}, "S7": {"Vzz_1e21_V_per_m2": 10.6, "asymmetry": 0.38, "isotope": "33S", "quadrupole_coupling_size_MHz": 17.8, "highest_NQR_line_MHz": 9.09}, "S8": {"Vzz_1e21_V_per_m2": 13.3, "asymmetry": 0.32, "isotope": "33S", "quadrupole_coupling_size_MHz": 22.4, "highest_NQR_line_MHz": 11.4}, "S9": {"Vzz_1e21_V_per_m2": 13.7, "asymmetry": 0.23, "isotope": "33S", "quadrupole_coupling_size_MHz": 22.9, "highest_NQR_line_MHz": 11.6}, "S10": {"Vzz_1e21_V_per_m2": 12.7, "asymmetry": 0.2, "isotope": "33S", "quadrupole_coupling_size_MHz": 21.2, "highest_NQR_line_MHz": 10.7}, "S11": {"Vzz_1e21_V_per_m2": 12.4, "asymmetry": 0.31, "isotope": "33S", "quadrupole_coupling_size_MHz": 20.8, "highest_NQR_line_MHz": 10.6}, "S12": {"Vzz_1e21_V_per_m2": 14.2, "asymmetry": 0.11, "isotope": "33S", "quadrupole_coupling_size_MHz": 23.8, "highest_NQR_line_MHz": 11.9}}}, "structure": {"cell": {"a": 8.295, "b": 8.347, "c": 8.374, "alpha": 107.46, "beta": 107.5, "gamma": 107.16}, "sites": [["Cu", "1a", 0, 0, 0], ["Cu", "1a", 0.0607, 0.225, 0.7], ["Cu", "1a", 0.2096, 0.6874, 0.0855], ["Cu", "1a", 0.4625, 0.3826, 0.1748], ["Cu", "1a", 0.5934, 0.8353, 0.5433], ["Cu", "1a", 0.7562, 0.3193, 0.9484], ["Zn", "1a", 0.3696, 0.143, 0.4818], ["Zn", "1a", 0.5282, 0.6239, 0.8555], ["Zn", "1a", 0.6988, 0.0908, 0.2427], ["As", "1a", 0.1387, 0.4848, 0.3967], ["As", "1a", 0.2726, 0.9098, 0.7607], ["As", "1a", 0.8616, 0.5461, 0.6314], ["As", "1a", 0.9197, 0.7654, 0.3372], ["S", "1a", 0.1121, 0.9012, 0.2211], ["S", "1a", 0.2184, 0.144, 0.9175], ["S", "1a", 0.272, 0.368, 0.6027], ["S", "1a", 0.3478, 0.5846, 0.2901], ["S", "1a", 0.4267, 0.8399, 0.9966], ["S", "1a", 0.5186, 0.0576, 0.7051], ["S", "1a", 0.5898, 0.2905, 0.3907], ["S", "1a", 0.6632, 0.5335, 0.0785], ["S", "1a", 0.7468, 0.7473, 0.7576], ["S", "1a", 0.8085, 0.975, 0.4501], ["S", "1a", 0.9129, 0.218, 0.142], ["S", "1a", 0.9605, 0.4345, 0.8363]], "relaxed_in": "r²SCAN", "starting_structure": "a calculated one from the Materials Project"}, "ground_state": {"method": "r²SCAN", "program": "dft", "energy_above_hull_meV_per_atom": 34, "magnetic_order": "none"}, "notes_on_the_results": {"notes": ["By Löwdin's projections, Cu1's d orbitals hold 9.78 electrons, and dxy + dx²−y² − (dxz + dyz)/2 − dz² is +0.03, with z along the axis of Vzz; Cu3's d orbitals hold 9.79 electrons, and dxy + dx²−y² − (dxz + dyz)/2 − dz² is −0.04, with z along the axis of Vzz; Cu5's d orbitals hold 9.79 electrons, and dxy + dx²−y² − (dxz + dyz)/2 − dz² is −0.04, with z along the axis of Vzz. These counts move charge from anions to cations, so they compare only between sites with like neighbours, and to about 0.03 electron. A positive imbalance makes Vzz more positive, but uneven p orbitals, which aren't counted, often outweigh it.", "Where the asymmetry is near 1, Vzz's sign and axis say little."]}, "run_times": {"this_property": ["r²SCAN single point with electric field gradients (25 atoms, 96 k-points): 53 s on 16 vCPUs (AMD EPYC).", "r²SCAN single point (25 atoms, 96 k-points): 82 s on 16 vCPUs (AMD EPYC).", "Together these used 36 vCPU-minutes."]}}